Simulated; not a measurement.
{"formula": "SrAl2Sb2O7", "space_group": "R32", "property": "point defect", "of": {"defect": "N on O's site", "site": ["O", "18f", -0.0002, 0.613, 0.0672]}, "method": {"name": "DD-RSH-CAM supercell at one k-point, with the atoms held where r²SCAN left them after a search in PBEsol, and corrected for its size", "program": "VASP 6.6.1, with our DFT code for the band gap and the permittivities, and pydefect 0.10.1 for the correction", "known_error": "Four deep acceptors' levels were 0.4 to 1.2 eV deeper than measured."}, "notes": ["VASP then ran DD-RSH-CAM on three of the defect's structures and on the perfect cell, with the atoms held. Those are the states that were stable in r²SCAN or might become so, and the hybrid hasn't tested any other charge. The valence-band top is the perfect cell's highest level, moved by r²SCAN's step from its k-point to the true top, and the gap of 5.7 eV is DD-RSH-CAM's by our DFT code. These values leave out spin–orbit coupling, which hardly changes the ground state's gap. DD-RSH-CAM's share of exact exchange falls from 100% at short range to 30% at long range, which is the inverse of the crystal's electronic permittivity, and is half way between at 0.4 Å.", "Only the nearest neighbours are listed, so longer bonds may be left out.", "The remaining notes are on the crystal's structure and ground state.", "The gap in r²SCAN is typically 20 to 30% too narrow, by our tests."], "caution": "Some of these results are doubtful; see the notes after them.", "values": {"host_band_gap_eV": 5.68, "stable_charges": [1, 0, -1], "transition_levels": [{"charges": "+1/0", "above_valence_band_eV": 0.54, "below_conduction_band_eV": 5.14}, {"charges": "0/-1", "above_valence_band_eV": 3.22, "below_conduction_band_eV": 2.47}]}, "structure": {"cell": {"a": 5.36, "c": 23.355}, "sites": [["Sr", "3a", 0, 0, 0], ["Al", "6c", 0, 0, 0.4263], ["Sb", "6c", 0, 0, 0.2214], ["O", "3b", 0, 0, 0.5], ["O", "18f", -0.0002, 0.613, 0.0672]], "relaxed_in": "r²SCAN", "starting_structure": "a calculated one, made by putting other elements into a structure from the Materials Project or the Crystallography Open Database and relaxing it with the learned potential PET-OMat"}, "ground_state": {"method": "r²SCAN", "program": "our DFT code", "energy_above_hull_meV_per_atom": 25, "magnetic_order": "none"}, "notes_on_the_results": {"notes": ["Charges from +1 to −1 were calculated, in a supercell of 48 atoms whose images lie 9.9 Å apart. There, at one mean-value k-point, away from Γ, VASP relaxed ten defect structures with PBEsol, and then, with r²SCAN, the best at each charge that the defect held. A relaxation stops, often at its first step in the second functional, once it is predicted to gain under 4 meV more in the first or 8 meV in the second, and that gain is counted. One that runs out of steps may have up to 50 meV left. The size correction (after Kumagai and Oba) uses a static permittivity of 6.0 to 8.8 by axis. Of two sites it is on the one that is lowest at a charge of −1, by 0.49 eV in PBEsol. Its other charges were started only there, and on another site its levels may differ.", "As the Fermi level rises through the gap, the defect's charge goes from +1 to 0, then −1. (+1/0) lies 0.54 eV above the valence-band top and 5.14 eV below the conduction-band bottom. (0/−1) lies 3.22 eV above the valence-band top and 2.47 eV below the conduction-band bottom.", "Counting from the valence-band top, the study from r²SCAN's energies, in HSE06's gap of 4.4 eV, has (+1/0) at 0.12 eV; (0/−1) at 2.04 eV. That puts (+1/0) 4.26 eV and (0/−1) 2.33 eV below HSE06's conduction-band bottom.", "At a charge of −1, it has 1 Al at 1.79 Å, 1 Sb at 1.93 Å and 1 Sr at 2.49 Å, where O had 1 Al at 1.77 Å, 1 Sb at 1.96 Å and 1 Sr at 2.60 Å. At a charge of 0, with one unpaired electron and 84% of the atoms' spin on one N, it has 1 Al at 1.86 Å, 1 Sb at 2.02 Å and 1 Sr at 2.65 Å, where O had 1 Al at 1.77 Å, 1 Sb at 1.96 Å and 1 Sr at 2.60 Å. At a charge of +1, it has 1 Al at 1.90 Å, 1 Sb at 1.93 Å and 1 Sr at 2.67 Å, where O had 1 Al at 1.77 Å, 1 Sb at 1.96 Å and 1 Sr at 2.60 Å, and lies 0.4 Å off the site.", "At a charge of +1, DD-RSH-CAM leaves a force of 1.2 eV/Å, net of any in the perfect cell, on an atom, so that state might gain up to some tenths of an eV by relaxing.", "In the study in r²SCAN, the last hole at a charge of +1 is bound hardly more deeply, if at all, than one that traps itself in the perfect crystal, which gains 0.55 eV with its self-interaction avoided. So it may belong or pass to the host, and that charge may not be stable. In our tests on nine oxides of Zn, Cd or main-group metals, DD-RSH-CAM's gap was always wider than the measured one, by 0.7 eV on average. So this gap may be too wide, and levels may lie nearer one edge or both than is given."]}, "run_times": {"this_property": ["Our DFT code, r²SCAN DFPT permittivity and Born charges with their ground state (12 atoms, 49 k-points, further k-points of its own for the field's response): 13 s on 4 vCPUs (Intel Xeon 6975P-C).", "Our DFT code, RPA@r²SCAN dielectric matrix at one q-point with its ground state (12 atoms, 4 k-points, 808 empty bands, 150 eV screening cutoff): 11 s on 16 vCPUs (Intel Xeon).", "Our DFT code, DD-RSH-CAM single point (12 atoms, 36 k-points): 20 s on 16 vCPUs (AMD EPYC).", "Our DFT code, r²SCAN single point (12 atoms, 49 k-points): 4 s on 4 vCPUs (AMD EPYC).", "Our DFT code, HSE06 single point (12 atoms, 36 k-points): 21 s on 16 vCPUs (AMD EPYC).", "Our DFT code, r²SCAN single point with band energies (12 atoms, 108 k-points, bands at 4 k-points): 11 s on 4 vCPUs (AMD EPYC).", "Our DFT code, r²SCAN DFPT Γ-point phonons, permittivity and Born charges with their ground state (12 atoms, 49 k-points, further k-points of its own for the field's response): 29 s on 16 vCPUs (AMD EPYC).", "pydefect, finite-size charge corrections, 11 runs: 2 to 3 s each on 4 vCPUs, summing to 24 s.", "Its runs, timed or not, include those on the perfect crystal, and the semilocal search for the defect's structures."]}}